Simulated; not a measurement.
{"subject": "A step of wet etching: the Ge–Ge bond of Ge(GeH₃)₂F–GeH₃, attacked in water by peracetic acid, as an oxidant, with 3 further water molecules", "context": "The cluster is a free molecule that stands for one site of germanium, with no lattice to hold it. The etchant is met in mixtures of HF, H₂O₂ and acetic acid. Clusters and etchants are crossed systematically, so this needn't be a workable etch, and one step's rate isn't a film's etch rate.", "cluster_smiles": "[F][Ge:1]([GeH3])([GeH3])[GeH3:2]", "etchant_smiles": "[OH:3][O:4]C(C)=O", "numbered_atoms": "1 is the centre, 2 leaves it, and 3 or an atom like it attacks, and parts from 4. Protons on N, O, S and halogens are free to move, so the names are of the starting forms.", "total_charge": 0, "method": {"search": "A learned potential (OrbMol-v2), with a correction for the solvent that we fitted to DFT, searched at random for the complexes, intermediates and saddles, with protons passing directly or by way of the other molecules. It kept only paths on which the named etchant breaks the named bond, though a water may bind the centre too, and which leave the cluster's other bonds whole. So an attack by another of the molecules, on another bond or on a capping group may be faster. Most of that search ran on a quicker network that we taught to copy the potential, which then refined the lowest. All structures are closed shells, so no path by way of radicals, or of the solid's own electrons and holes, was searched.", "structures_and_vibrations": "B3LYP-D4 in PySCF, in a C-PCM continuum of water with SMD's radii (but at least 2 Å for metals), then converged the lowest candidates, followed each saddle downhill to both its ends by relaxations in short steps, and gave the vibrations, by differences of its forces. Its basis is def2-SVP on H to F, and def2-TZVP on heavier atoms without the main groups' f functions, with diffuse functions on N, chalcogens and halogens. Every structure, vibration and energy here is from DFT or beyond. ", "energies": "Final energies are single points by PySCF, in the def2-TZVPD basis with density fitting, in SMD's continuum of water at 25 °C, with SMD18's radii for Br and I and at least 2 Å for each metal. Elements past Kr have def2's scalar-relativistic core potentials, and there is no other relativity, no spin–orbit coupling and no counterpoise correction. The second continuum is C-PCM, with 1.2 times the van der Waals radii (1.32 Å for H, and at least 2.4 Å for metals) and no surface tensions. The values in a vacuum are on the same structures. There most ions with two or more negative charges don't bind their last electrons, which only the basis holds in. CCSD(T) is a composite estimate of its basis limit in a vacuum, with ωB97M-V's solvation energy added: Hartree–Fock in quadruple zeta, MP2's correlation extrapolated from triple and quadruple zeta (both by PySCF), and Psi4's DLPNO-CCSD(T) less its local MP2 in triple zeta, with its normal cut-offs, but for a tight one on pairs and looser ones on triples. The bases are jun-cc-pV(n+d)Z for H, B to F and Al to Cl, cc-pwCVnZ for the d block, and aug-cc-pwCVnZ less its highest diffuse shell for the heavier p block, with core potentials from Cu on. The d block's outer cores and the heavier p block's d shells are correlated, and other cores are frozen. On 14 small reactions of ours, the local approximation was 0.014 eV (0.6% of their mean size) from canonical CCSD(T) on average, and at most 0.04 eV (3%), and bound every complex a little too weakly.", "charges_and_bond_orders": "Charges, Wiberg's bond orders (both in intrinsic atomic orbitals) and frontier levels are ωB97M-V's in SMD. Atoms are numbered by their lines in that point's own structure, and angles are in degrees.", "free_energies": "A free energy adds to each method's energy the zero-point and thermal terms of a rigid rotor and harmonic oscillator, with Grimme's free-rotor entropy for soft modes, at 1 mol/L. Each state is the lowest arrangement that was found for it, with no symmetry number or entropy of conformers, so values are for one bond. Changes of conformer and of hydrogen bonds, the moves of protons away from an intermediate's centre or within the reactants' and products' complexes, and a metal's uptake of water are all taken to be fast.", "barriers_and_rates": "The barrier is the largest rise in free energy along the path, from the separate reactants, their complex, or any intermediate that is reached before that rise's top. B3LYP-D4, with estimated thermal terms, judges which minima off the path are so reached. But where such a minimum seemed deep enough to raise the barrier, and its way in lay within about 30 kJ/mol of that top, ωB97M-V at 25 °C settles it for all methods. Every method's barrier is along the path that is lowest by ωB97M-V, which needn't be its own lowest. Rates are Eyring's, with no tunnelling or recrossing. The continuum is that of pure water at 25 °C at every temperature, which is a rough stand-in for a hot or concentrated bath, and its own entropy is counted in the energy. Bringing molecules together costs a gas's entropy here, so a barrier from the separate reactants probably grows too fast with temperature, by roughly 15 kJ/mol in 100 K, and these rates give no reliable activation energy."}, "known_errors": "These calculations missed their check against measurements, in every method. On 31 measured rates of molecules in water, ωB97M-V's barriers are 13 kJ/mol (17%) off on average, which is over a hundredfold in rate. It orders 49 of 53 clearly different pairs of molecules' rates rightly, but its differences are about as far off as the measured ones are large. Against 19 etch rates of Si, Ge and their compounds, each taken as one site's barrier, it's 27 kJ/mol (30%) off, and orders only 16 of 21 clear pairs rightly, so it doesn't predict selectivities. Its 22 activation energies are 30 kJ/mol (51%) too low on average. No molecule tested an oxidation, fluoride's attack on Si, or any bond of Si or Ge but Si–O, and nothing tested HfO₂, ZrO₂, a low-k film or any III–V compound but AlN. For bonds of Ge, ωB97M-V rightly makes SiGe slower than Si in TMAH, but with a barrier 40 kJ/mol (46%) too high. That of Ge in H₂O₂ is 57 (83%) too high, which wrongly makes it slower than Si there, though it really etches far faster. In our oxidations by peroxides, ωB97M-V is on average 14 kJ/mol (about 12% of the barrier) above CCSD(T) at 100 highest saddles whose O–O is over 1.7 Å, by up to 49, but on average level with it at 292 shorter ones. So a barrier with a long O–O is probably too high, and its choice between two mechanisms with unlike O–O lengths is unreliable. The products' complex is the lowest oxidised form that was found, which may lie further steps beyond the last saddle. In our own tests, three new searches in place of the one, with an earlier and less thorough way of following them up, moved 102 barriers by 4 kJ/mol (6%) on average, 13 of them by over 10, and by at most 26. Converging and vibrating the structures again in a triple-zeta basis on every atom moved 21 smaller cases' barriers by 1.2 kJ/mol (1.4%) on average, and by at most 4. The forces leave out the grid's response. Adding it, on a finer grid, moved 34 structures' free energies by 0.3 kJ/mol on average (0.4% of a typical barrier), and by at most 3.", "separate_reactants": {"about": "The zero of every level is the cluster alone at 1 mol/L, and the etchant together with its waters at 1 mol/L, each in the continuum.", "cluster": {"centre": "Ge2", "centre's_charge": 0.51, "centre's_neighbours": [{"atoms": "Ge2–Ge5", "group": "GeH₃, which leaves", "length_ang": 2.447, "bond_order": 0.96, "charge": 0.28}, {"atoms": "Ge2–F1", "group": "F", "length_ang": 1.838, "bond_order": 0.57, "charge": -0.61, "hydrogen_bonds_accepted": 0, "angle_from_the_leaving_atom": 104}, {"atoms": "Ge2–Ge3", "group": "GeH₃", "length_ang": 2.446, "bond_order": 0.96, "charge": 0.28, "angle_from_the_leaving_atom": 114}, {"atoms": "Ge2–Ge4", "group": "GeH₃", "length_ang": 2.446, "bond_order": 0.96, "charge": 0.28, "angle_from_the_leaving_atom": 115}], "highest_filled_eV": -9.252, "lowest_empty_eV": 0.927}, "etchant_with_its_waters": {"molecules": "C₂H₄O₃ + 3 H₂O", "highest_filled_eV": -11.032}}, "mechanism": "oxidation in one step", "lowest_path_found": [{"point": "the reactants' complex", "molecules": "Ge₄H₉F + C₂H₄O₃ + 3 H₂O", "free_energy_at_25_C_kJ_per_mol": {"ωB97M-V": 17.8, "PBE0-D3(BJ)": 22.4, "r²SCAN-D4": 20.7, "LC-ωPBE-D3(BJ)": 19.2, "ωB97M-V in C-PCM": 20.8}, "energy_without_thermal_terms_by_ωB97M-V_kJ_per_mol": -38.1, "centre": "Ge2", "centre's_charge": 0.49, "centre's_neighbours": [{"atoms": "Ge2–Ge5", "group": "GeH₃, which leaves", "length_ang": 2.451, "bond_order": 0.96, "charge": 0.28}, {"atoms": "Ge2–F1", "group": "F", "length_ang": 1.857, "bond_order": 0.53, "charge": -0.63, "hydrogen_bonds_accepted": 0, "angle_from_the_leaving_atom": 100}, {"atoms": "Ge2–Ge3", "group": "GeH₃", "length_ang": 2.446, "bond_order": 0.96, "charge": 0.28, "angle_from_the_leaving_atom": 116}, {"atoms": "Ge2–Ge4", "group": "GeH₃", "length_ang": 2.448, "bond_order": 0.96, "charge": 0.28, "angle_from_the_leaving_atom": 116}], "imaginary_modes_counted_as_real_per_cm": ["10i"]}, {"point": "saddle 1", "what": "Between the two ends of its descents, Ge2–O6 forms, Ge2–O10 forms, Ge5–O6 forms, Ge2–Ge5 breaks, O6–O7 breaks and H31 moves from O6 to O13.", "unstable_mode_per_cm": "509i", "that_mode_mostly_changes": ["O6–O7", "Ge5–O6", "Ge2–O6"], "free_energy_at_25_C_kJ_per_mol": {"ωB97M-V": 128.0, "PBE0-D3(BJ)": 114.4, "r²SCAN-D4": 77.5, "LC-ωPBE-D3(BJ)": 148.4, "ωB97M-V in C-PCM": 143.7}, "energy_without_thermal_terms_by_ωB97M-V_kJ_per_mol": 72.6, "centre": "Ge2", "centre's_charge": 0.6, "centre's_neighbours": [{"atoms": "Ge2–Ge5", "group": "GeH₃(O), which leaves", "length_ang": 2.575, "bond_order": 0.68, "charge": 0.32}, {"atoms": "Ge2–F1", "group": "F", "length_ang": 1.94, "bond_order": 0.41, "charge": -0.68, "hydrogen_bonds_accepted": 0, "angle_from_the_leaving_atom": 88}, {"atoms": "Ge2–Ge3", "group": "GeH₃", "length_ang": 2.437, "bond_order": 0.95, "charge": 0.28, "angle_from_the_leaving_atom": 115}, {"atoms": "Ge2–Ge4", "group": "GeH₃", "length_ang": 2.437, "bond_order": 0.95, "charge": 0.27, "angle_from_the_leaving_atom": 123}, {"atoms": "Ge2–O6", "group": "O(Ge)(O)", "length_ang": 2.021, "bond_order": 0.47, "charge": -0.51, "hydrogen_bonds_accepted": 1, "angle_from_the_leaving_atom": 63}, {"atoms": "Ge2–O10", "group": "O(C)", "length_ang": 3.084, "bond_order": 0, "charge": -0.62, "hydrogen_bonds_accepted": 0, "angle_from_the_leaving_atom": 125}], "other_changing_bonds": [{"atoms": "Ge5–O6", "length_ang": 2.464, "bond_order": 0.23}, {"atoms": "O6–O7", "length_ang": 1.723, "bond_order": 0.64}, {"atoms": "O6–H31", "length_ang": 1.477, "bond_order": 0.21}, {"atoms": "O13–H31", "length_ang": 1.048, "bond_order": 0.62}]}, {"point": "the products' complex", "molecules": "Ge₄H₉OF + C₂H₄O₂ + 3 H₂O", "free_energy_at_25_C_kJ_per_mol": {"ωB97M-V": -358.3, "PBE0-D3(BJ)": -338.2, "r²SCAN-D4": -344.8, "LC-ωPBE-D3(BJ)": -357.5, "ωB97M-V in C-PCM": -344.8}, "energy_without_thermal_terms_by_ωB97M-V_kJ_per_mol": -422.2, "centre": "Ge2", "centre's_charge": 0.93, "centre's_neighbours": [{"atoms": "Ge2–Ge5", "group": "GeH₃(O), which leaves", "length_ang": 3.268, "bond_order": 0, "charge": 0.8}, {"atoms": "Ge2–F1", "group": "F", "length_ang": 1.832, "bond_order": 0.56, "charge": -0.62, "hydrogen_bonds_accepted": 0}, {"atoms": "Ge2–Ge3", "group": "GeH₃", "length_ang": 2.454, "bond_order": 0.93, "charge": 0.29}, {"atoms": "Ge2–Ge4", "group": "GeH₃", "length_ang": 2.451, "bond_order": 0.94, "charge": 0.28}, {"atoms": "Ge2–O6", "group": "O(Ge)", "length_ang": 1.819, "bond_order": 0.74, "charge": -0.88, "hydrogen_bonds_accepted": 2}]}], "barrier": {"at_25_C_kJ_per_mol": {"ωB97M-V": 128.0, "PBE0-D3(BJ)": 114.4, "r²SCAN-D4": 77.5, "LC-ωPBE-D3(BJ)": 148.4, "ωB97M-V in C-PCM": 143.7}, "range_over_the_methods_kJ_per_mol": 70.9, "that_range_as_percent_of_ωB97M-V's_barrier": 55, "by_ωB97M-V_it_runs": "from the separate reactants to saddle 1", "its_parts_by_ωB97M-V_kJ_per_mol": {"energy_in_a_vacuum": 129.3, "the_continuum": -56.7, "zero_point_energy": -0.9, "thermal_enthalpy": 1.5, "minus_T_times_entropy": 54.8}, "the_same_rise_by_the_structures'_B3LYP-D4_kJ_per_mol": 105.0}, "rates": [{"celsius": 25, "barrier_by_ωB97M-V_kJ_per_mol": 128.0, "log10_of_the_rate_per_second_with_1_mol_per_L_of_etchant": {"ωB97M-V": -9.6, "PBE0-D3(BJ)": -7.2, "r²SCAN-D4": -0.8, "LC-ωPBE-D3(BJ)": -13.2, "ωB97M-V in C-PCM": -12.4}, "log10_of_the_dilute_rate_constant_from_the_separate_reactants_by_ωB97M-V_L_per_mol_s": -9.6}, {"celsius": 80, "barrier_by_ωB97M-V_kJ_per_mol": 138.4, "log10_of_the_rate_per_second_with_1_mol_per_L_of_etchant": {"ωB97M-V": -7.6, "PBE0-D3(BJ)": -5.6, "r²SCAN-D4": -0.1, "LC-ωPBE-D3(BJ)": -10.6, "ωB97M-V in C-PCM": -9.9}}], "net_reaction": {"about": "That bond's reaction with the neutral reagent, between separate molecules in the continuum with no explicit water, each at 1 mol/L but for water, which is pure. The path's own products may differ from these, as by taking up water. Against eight measured equilibria, ωB97M-V's net reactions are 28 kJ/mol (109%) too favourable for the four in which HF replaces a borate's OH, and 6 (47%) off on average for the rest.", "smiles": "CC(=O)OO + [F][Ge]([GeH3])([GeH3])[GeH3] >> CC(=O)O + [F][Ge]([GeH3])([GeH3])[O][GeH3]", "free_energy_at_25_C_kJ_per_mol": {"ωB97M-V": -369.7, "PBE0-D3(BJ)": -350.1, "r²SCAN-D4": -354.0, "LC-ωPBE-D3(BJ)": -368.1, "CCSD(T)": -372.5, "ωB97M-V in C-PCM": -363.0}, "energy_without_thermal_terms_by_ωB97M-V_kJ_per_mol": -372.9}, "other_saddles_or_held_points": {"about": "These are the structures' own B3LYP-D4 energies, with no thermal terms, above the reactants' complex. None is on the paths above.", "list": [{"between": ["the reactants' complex", "an adduct"], "is_a_saddle": true, "energy_kJ_per_mol": 39.3, "changing_bonds_ang": ["Ge–O 2.34", "O–H 1.48", "O–H 1.04", "O–H 1.22", "O–H 1.21"]}, {"between": ["the products' complex", "an adduct"], "is_a_saddle": true, "energy_kJ_per_mol": 83.4, "changing_bonds_ang": ["Ge–Ge 2.57", "Ge–O 1.97", "Ge–O 2.47", "O–O 1.72", "O–H 1.51", "O–H 1.03"]}]}, "starts_in_the_search": 6138, "series": ["Ge–GeH₃, with F or GeH₃ on the centre, in which what changes is the number of GeH₃ groups on the centre", "MF with three M′H₃ groups, one of which leaves, in which what changes is the elements M and M′", "Ge(GeH₃)₂F–GeH₃ with each etchant"], "structures_ang": {"the separate cluster": ["F 1.249 -1.883 0.340", "Ge 0.244 -0.369 0.066", "Ge -1.740 -1.193 -1.103", "Ge 1.712 1.050 -1.282", "Ge -0.183 0.462 2.327", "H -2.492 -2.213 -0.225", "H -1.338 -1.865 -2.431", "H -2.669 0.000 -1.400", "H 3.012 1.353 -0.511", "H 2.061 0.346 -2.608", "H 0.983 2.373 -1.587", "H 1.146 0.768 3.044", "H -1.016 1.755 2.228", "H -0.970 -0.585 3.141"], "the reactants' complex": ["F 1.430 0.036 -4.078", "Ge 0.667 0.046 -2.385", "Ge -1.716 0.209 -2.915", "Ge 1.492 -2.081 -1.498", "Ge 1.690 2.070 -1.457", "O -0.453 0.055 0.161", "O -1.402 -0.970 0.454", "C -0.983 -1.804 1.431", "C -1.953 -2.930 1.608", "O 0.054 -1.652 2.045", "O -1.495 2.124 1.288", "O 2.024 0.346 2.107", "O 0.728 2.684 2.708", "H -2.453 -1.085 -2.520", "H -1.893 0.437 -4.431", "H -2.345 1.393 -2.155", "H 2.452 -1.832 -0.319", "H 2.256 -2.822 -2.615", "H 0.330 -2.970 -1.018", "H 0.674 2.880 -0.633", "H 2.200 2.943 -2.623", "H 2.889 1.709 -0.556", "H -0.894 0.883 0.568", "H -1.520 -3.821 1.125", "H -2.066 -3.137 2.681", "H -2.925 -2.711 1.150", "H -0.725 2.422 1.844", "H -1.643 2.836 0.646", "H 1.309 -0.308 1.947", "H 2.430 0.485 1.237", "H 1.229 1.846 2.535", "H 0.613 2.719 3.670"], "saddle 1": ["F 2.573 -2.680 0.160", "Ge 1.276 -1.283 0.515", "Ge 2.146 -0.776 2.734", "Ge 1.956 -0.022 -1.456", "Ge -0.556 -3.092 0.456", "O -0.621 -0.658 0.832", "O -1.233 0.846 1.406", "C -0.359 1.819 1.401", "C -0.945 3.126 1.896", "O 0.806 1.722 1.025", "O -1.598 2.372 -1.745", "O -0.952 -1.683 -3.206", "O -1.873 -0.172 -1.304", "H 1.045 -0.178 3.631", "H 2.686 -2.058 3.406", "H 3.307 0.236 2.636", "H 2.170 -1.004 -2.634", "H 3.304 0.676 -1.174", "H 0.935 1.037 -1.901", "H 0.169 -4.230 -0.309", "H -0.785 -3.541 1.913", "H -1.912 -2.874 -0.232", "H 0.017 -1.750 -3.199", "H -1.064 3.791 1.025", "H -0.234 3.595 2.591", "H -1.920 2.992 2.381", "H -1.942 2.867 -0.983", "H -1.745 0.818 -1.498", "H -1.172 -1.362 -4.095", "H -0.651 2.591 -1.772", "H -1.338 -0.402 -0.434", "H -1.490 -0.721 -2.068"], "the products' complex": ["F 1.689 2.616 1.114", "Ge 1.273 0.968 0.431", "Ge 3.304 -0.341 0.855", "Ge 0.349 1.505 -1.774", "Ge 0.026 -0.079 3.265", "O -0.104 0.559 1.549", "O 0.824 -1.818 -0.476", "C 0.268 -2.171 -1.514", "C 0.981 -2.837 -2.655", "O -1.020 -1.972 -1.729", "O -1.934 2.640 1.357", "O -3.733 1.376 -0.278", "O -2.144 -0.820 0.286", "H 3.875 -0.802 -0.495", "H 2.965 -1.551 1.739", "H 4.325 0.564 1.571", "H 0.912 0.516 -2.806", "H -1.184 1.426 -1.740", "H 0.797 2.936 -2.123", "H -1.156 0.567 3.997", "H 1.390 0.368 3.809", "H -0.096 -1.606 3.169", "H -1.411 -0.342 0.742", "H 2.008 -3.092 -2.371", "H 0.434 -3.737 -2.972", "H 0.998 -2.143 -3.511", "H -1.451 3.372 0.945", "H -1.264 1.923 1.456", "H -2.770 -0.104 0.020", "H -3.116 1.931 0.263", "H -1.462 -1.500 -0.931", "H -3.575 1.651 -1.193"]}, "run_times": ["search by a learned potential (OrbMol-v2) plus a model of solvation (32 atoms): 1,262 s on 32 vCPUs (AMD EPYC).", "convergence of saddles, with the descents to their ends, by B3LYP-D4 in C-PCM water, in PySCF, 3 runs (32 atoms): 1,904 to 5,372 s each on 16 vCPUs (AMD EPYC, Intel Xeon).", "relaxation of the lowest candidates by B3LYP-D4 in C-PCM water, in PySCF, 2 runs (32 atoms): 752 to 1,218 s each on 16 vCPUs (Intel Xeon).", "vibrations by B3LYP-D4 in C-PCM water, in PySCF, 3 runs (32 atoms): 1,528 to 1,727 s each on 32 vCPUs (AMD EPYC, Intel Xeon).", "def2-TZVPD single points in PySCF, in four functionals in SMD water, and in ωB97M-V also in C-PCM and a vacuum, 4 runs (32 atoms): 1,167 to 1,687 s each on 8 vCPUs (AMD EPYC).", "search by a learned potential (OrbMol-v2) plus a model of solvation, 3 runs (14 to 18 atoms): 25 to 634 s each on 16 vCPUs (AMD EPYC, Intel Xeon).", "relaxation of the lowest candidates by B3LYP-D4 in C-PCM water, in PySCF, 2 runs (14 to 15 atoms): 65 to 295 s each on 8 vCPUs (AMD EPYC).", "vibrations by B3LYP-D4 in C-PCM water, in PySCF, 3 runs (14 to 18 atoms): 214 to 294 s each on 16 vCPUs (AMD EPYC, Intel Xeon).", "relaxation of the lowest candidates by B3LYP-D4 in C-PCM water, in PySCF, 3 runs (8 to 18 atoms): 30 to 246 s each on 4 vCPUs (AMD EPYC).", "search by a learned potential (OrbMol-v2) plus a model of solvation, 2 runs (8 to 9 atoms): 22 to 279 s each on 4 vCPUs (AMD EPYC).", "vibrations by B3LYP-D4 in C-PCM water, in PySCF, 2 runs (8 to 9 atoms): 50 to 58 s each on 4 vCPUs (AMD EPYC).", "def2-TZVPD single points in PySCF, in four functionals in SMD water, and in ωB97M-V also in C-PCM and a vacuum, 5 runs (8 to 18 atoms): 44 to 375 s each on 4 vCPUs (AMD EPYC, Intel Xeon)."]}